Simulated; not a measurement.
{"series": "Core levels of the products of the adsorption of HF on amorphous Al₂O₃", "what_changes": "how the surface is ended", "about": "These values are gathered from the members' own records, and the series may have further members that aren't given here. A pair of members is compared in the methods that have both. The methods disagree on it if two put it in opposite orders, each by more than any stated margin, and it's otherwise too close to tell if one is within that margin. Signs are counted likewise. A percentage is null where the mean size is within the margin. Agreement between methods doesn't show that they're right.", "quantities": [{"quantity": "F 1s binding energy from the clean face's vacuum level, in eV", "methods_and_checks": ["Plane-wave PAW DFT in VASP 6.6.1, as the difference of total energies with and without a core hole, corrected on a surface for the hole's periodic images. Each functional takes the same structure, which r²SCAN+rVV10 in our DFT code relaxed, mostly from a learned potential's proposal. Each element's binding energies are tied to one measured line, so the functionals' agreement on their size shows little, and it's their changes between members that test them. The runs have a frozen core, and on our test molecules r²SCAN's 2p shifts of Al, Si, P and S were on average 6 to 7% larger than all-electron PySCF's, by up to 0.6 eV, and some metals' were off by as large a share or more. A small shift whose initial- and final-state parts nearly cancel can be off by a larger one. A member with unlike atoms of an element gives the sort that its note names. Unless the quantity names an element, that atom can be of another element from one member to the next, as the one that binds comes first. Outside metals each face has its own zero, its vacuum level, so a change of binding energy between faces includes that of their potentials, and spectra wouldn't show it as it stands. Members can differ in their site and coverage, and their own records have the known errors."], "members": [{"member": "bare amorphous Al₂O₃", "note": "1s of F, bonded to Al of the surface; its sort is unchecked against measurements", "r²SCAN": 691.27, "HSE06": 691.19, "PBEsol": 691.28}, {"member": "amorphous Al₂O₃ with 7.2 F per nm²", "note": "1s of F, bonded to 3 Al of the surface; its sort is unchecked against measurements", "r²SCAN": 693.29, "HSE06": 693.2, "PBEsol": 693.18}, {"member": "amorphous Al₂O₃ with 7.2 OH per nm²", "note": "1s of F, bonded to Al of the surface; its sort is unchecked against measurements", "r²SCAN": 689.92, "HSE06": 689.86, "PBEsol": 689.9}], "agreement": {"margin": 0.1, "all methods": {"on_each_member's_sign": {"agree": 3, "disagree": 0}, "on_each_pair's_order": {"agree": 3, "disagree": 0}}, "HSE06 against r²SCAN": {"on_each_member's_sign": {"agree": 3, "disagree": 0}, "on_each_pair's_order": {"agree": 3, "disagree": 0}, "mean_difference": -0.0767, "mean_absolute_difference_as_percent_of_the_mean_size": 0.0, "mean_absolute_difference_in_changes_between_members_as_percent_of_their_mean_size": 0.9}, "PBEsol against r²SCAN": {"on_each_member's_sign": {"agree": 3, "disagree": 0}, "on_each_pair's_order": {"agree": 3, "disagree": 0}, "mean_difference": -0.04, "mean_absolute_difference_as_percent_of_the_mean_size": 0.0, "mean_absolute_difference_in_changes_between_members_as_percent_of_their_mean_size": 3.6}}}, {"quantity": "shift from free HF's F bonded to H, in eV", "methods_and_checks": ["Plane-wave PAW DFT in VASP 6.6.1, as the difference of total energies with and without a core hole, corrected on a surface for the hole's periodic images. Each functional takes the same structure, which r²SCAN+rVV10 in our DFT code relaxed, mostly from a learned potential's proposal. Each element's binding energies are tied to one measured line, so the functionals' agreement on their size shows little, and it's their changes between members that test them. The runs have a frozen core, and on our test molecules r²SCAN's 2p shifts of Al, Si, P and S were on average 6 to 7% larger than all-electron PySCF's, by up to 0.6 eV, and some metals' were off by as large a share or more. A small shift whose initial- and final-state parts nearly cancel can be off by a larger one. A member with unlike atoms of an element gives the sort that its note names. Unless the quantity names an element, that atom can be of another element from one member to the next, as the one that binds comes first. Outside metals each face has its own zero, its vacuum level, so a change of binding energy between faces includes that of their potentials, and spectra wouldn't show it as it stands. Members can differ in their site and coverage, and their own records have the known errors."], "members": [{"member": "bare amorphous Al₂O₃", "note": "1s of F, bonded to Al of the surface; counted from free HF's F bonded to H; its sort is unchecked against measurements", "r²SCAN": -3.04, "HSE06": -3.12, "PBEsol": -3.03}, {"member": "amorphous Al₂O₃ with 7.2 F per nm²", "note": "1s of F, bonded to 3 Al of the surface; counted from free HF's F bonded to H; its sort is unchecked against measurements", "r²SCAN": -1.02, "HSE06": -1.11, "PBEsol": -1.13}, {"member": "amorphous Al₂O₃ with 7.2 OH per nm²", "note": "1s of F, bonded to Al of the surface; counted from free HF's F bonded to H; its sort is unchecked against measurements", "r²SCAN": -4.39, "HSE06": -4.45, "PBEsol": -4.41}], "agreement": {"margin": 0.1, "all methods": {"on_each_member's_sign": {"agree": 3, "disagree": 0}, "on_each_pair's_order": {"agree": 3, "disagree": 0}}, "HSE06 against r²SCAN": {"on_each_member's_sign": {"agree": 3, "disagree": 0}, "on_each_pair's_order": {"agree": 3, "disagree": 0}, "mean_difference": -0.0767, "mean_absolute_difference_as_percent_of_the_mean_size": 2.7, "mean_absolute_difference_in_changes_between_members_as_percent_of_their_mean_size": 0.9}, "PBEsol against r²SCAN": {"on_each_member's_sign": {"agree": 3, "disagree": 0}, "on_each_pair's_order": {"agree": 3, "disagree": 0}, "mean_difference": -0.04, "mean_absolute_difference_as_percent_of_the_mean_size": 1.7, "mean_absolute_difference_in_changes_between_members_as_percent_of_their_mean_size": 3.6}}}, {"quantity": "shift from the substrate's own line, of a surface atom that the species has changed, in eV", "methods_and_checks": ["Plane-wave PAW DFT in VASP 6.6.1, as the difference of total energies with and without a core hole, corrected on a surface for the hole's periodic images. Each functional takes the same structure, which r²SCAN+rVV10 in our DFT code relaxed, mostly from a learned potential's proposal. Each element's binding energies are tied to one measured line, so the functionals' agreement on their size shows little, and it's their changes between members that test them. The runs have a frozen core, and on our test molecules r²SCAN's 2p shifts of Al, Si, P and S were on average 6 to 7% larger than all-electron PySCF's, by up to 0.6 eV, and some metals' were off by as large a share or more. A small shift whose initial- and final-state parts nearly cancel can be off by a larger one. A member with unlike atoms of an element gives the sort that its note names. Unless the quantity names an element, that atom can be of another element from one member to the next, as the one that binds comes first. Outside metals each face has its own zero, its vacuum level, so a change of binding energy between faces includes that of their potentials, and spectra wouldn't show it as it stands. Members can differ in their site and coverage, and their own records have the known errors."], "members": [{"member": "bare amorphous Al₂O₃", "note": "2p3/2 of surface Al bonded to 3 O, and to F of the species; its sort is unchecked against measurements", "r²SCAN": 0.44, "HSE06": 0.46, "PBEsol": 0.49}, {"member": "amorphous Al₂O₃ with 7.2 F per nm²", "note": "2p3/2 of surface Al bonded to 3 O and F, and to F of the species; its sort is unchecked against measurements", "r²SCAN": 0.38, "HSE06": 0.36, "PBEsol": 0.36}, {"member": "amorphous Al₂O₃ with 7.2 OH per nm²", "note": "2p3/2 of surface Al bonded to 4 O, and to F of the species; its sort is unchecked against measurements", "r²SCAN": 0.79, "HSE06": 0.83, "PBEsol": 0.77}], "agreement": {"margin": 0.1, "all methods": {"on_each_member's_sign": {"agree": 3, "disagree": 0}, "on_each_pair's_order": {"agree": 2, "disagree": 0, "too_close_to_tell": 1}}, "HSE06 against r²SCAN": {"on_each_member's_sign": {"agree": 3, "disagree": 0}, "on_each_pair's_order": {"agree": 2, "disagree": 0, "too_close_to_tell": 1}, "mean_difference": 0.0133, "mean_absolute_difference_as_percent_of_the_mean_size": 5.0, "mean_absolute_difference_in_changes_between_members_as_percent_of_their_mean_size": 14.6}, "PBEsol against r²SCAN": {"on_each_member's_sign": {"agree": 3, "disagree": 0}, "on_each_pair's_order": {"agree": 2, "disagree": 0, "too_close_to_tell": 1}, "mean_difference": 0.00333, "mean_absolute_difference_as_percent_of_the_mean_size": 5.6, "mean_absolute_difference_in_changes_between_members_as_percent_of_their_mean_size": 17.1}}}]}